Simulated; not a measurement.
{"formula": "BaLu2O4", "space_group": "Pnma", "property": "infrared spectrum", "method": {"name": "r²SCAN, from the harmonic vibrations at Γ and the Born charges", "program": "dft", "known_error": "In our tests of r²SCAN on 200 measured infrared and Raman lines of 41 crystals, half of the frequencies were within 1.6% and nine in ten within 7%, soft ones worst, but no intensity was compared with a measurement."}, "notes": ["By symmetry, the optical modes are 14Ag + 7B1g + 14B2g + 7B3g, seen in Raman spectra alone; 13B1u + 6B2u + 13B3u, seen in infrared spectra alone; and 7Au, seen in neither.", "The lines are at their harmonic, transverse frequencies. Stability away from Γ wasn't calculated. Only some are described one by one, mostly the strongest. Intensities are areas, averaged over directions and for a mole of the formula as it's written. A relative one has the largest as 100, and is null where symmetry forbids the line. Brackets give the direction of the field that is absorbed. Only the main shares of the kinetic energy are given. A line with no motion named may still stretch bonds.", "The remaining notes are on the crystal's structure and ground state.", "The gap in r²SCAN is typically 20 to 30% too narrow, by our tests."], "caution": "The crystal's structure or ground state is in some doubt; see the notes after the results.", "values": {"infrared_active_lines": 32, "strongest_line_cm-1": 253, "its_intensity_km_per_mol": 1899, "total_intensity_km_per_mol": 5412, "highest_polar_longitudinal_frequency_cm-1": 578, "lines": [{"frequency_cm-1": 51, "symmetry": "Au", "relative_intensity": null, "raman_active": false, "kinetic_energy": "Lu 66%, Ba 29%"}, {"frequency_cm-1": 155, "symmetry": "B3u (∥ a)", "relative_intensity": 5, "raman_active": false, "kinetic_energy": "Ba 68%, Lu 25%"}, {"frequency_cm-1": 244, "symmetry": "B3u (∥ a)", "relative_intensity": 11, "raman_active": false, "kinetic_energy": "O 84%, Lu 15%"}, {"frequency_cm-1": 249, "symmetry": "B3u (∥ a)", "relative_intensity": 12, "raman_active": false, "kinetic_energy": "O 87%"}, {"frequency_cm-1": 253, "symmetry": "B2u (∥ b)", "relative_intensity": 100, "raman_active": false, "kinetic_energy": "O 88%", "motion": "stretches Lu–O"}, {"frequency_cm-1": 268, "symmetry": "B1u (∥ c)", "relative_intensity": 63, "raman_active": false, "kinetic_energy": "O 86%"}, {"frequency_cm-1": 290, "symmetry": "B3u (∥ a)", "relative_intensity": 55, "raman_active": false, "kinetic_energy": "O 92%", "motion": "stretches Lu–O"}, {"frequency_cm-1": 381, "symmetry": "B1u (∥ c)", "relative_intensity": 14, "raman_active": false, "kinetic_energy": "O 98%", "motion": "stretches Lu–O"}, {"frequency_cm-1": 426, "symmetry": "B3u (∥ a)", "relative_intensity": 5, "raman_active": false, "kinetic_energy": "O 98%", "motion": "stretches Lu–O"}, {"frequency_cm-1": 581, "symmetry": "Ag", "relative_intensity": null, "raman_active": true, "kinetic_energy": "O 99%", "motion": "stretches Lu–O"}], "all_absorbing_lines_cm-1": [67, 69, 71, 80, 85, 96, 119, 123, 142, 155, 170, 178, 227, 244, 249, 253, 268, 287, 290, 297, 332, 349, 372, 380, 381, 426, 466, 478, 546, 546, 574, 575], "their_relative_intensities": [0, 0, 0, 0, 0, 0, 0, 2, 3, 5, 0, 1, 5, 11, 12, 100, 63, 3, 55, 1, 1, 0, 1, 0, 14, 5, 1, 1, 0, 0, 0, 0]}, "structure": {"cell": {"a": 10.3, "b": 3.379, "c": 11.931}, "sites": [["Ba", "4c", 0.2464, 0.25, 0.1499], ["Lu", "4c", 0.0724, 0.25, 0.3897], ["Lu", "4c", 0.0781, 0.25, 0.8922], ["O", "4c", 0.07, 0.25, 0.5738], ["O", "4c", 0.2907, 0.25, 0.8461], ["O", "4c", 0.3865, 0.25, 0.5179], ["O", "4c", 0.4805, 0.25, 0.2825]], "relaxed_in": "r²SCAN", "starting_structure": "a calculated one from the Materials Project"}, "ground_state": {"method": "r²SCAN", "program": "dft", "energy_above_hull_meV_per_atom": 0, "magnetic_order": "none"}, "notes_on_the_results": {"notes": ["The Born charges, as means over directions and each element's atoms, are 2.73 for Ba, 3.72 for Lu and −2.54 for O.", "The remaining notes are on the crystal's structure and ground state.", "Learned potentials relaxed some other structures of this formula and put them higher, and DFT didn't calculate them, so one may still be lower."]}, "run_times": {"this_property": ["r²SCAN DFPT Γ-point phonons, permittivity and Born charges with their ground state (28 atoms, 24 k-points, 160-point k-mesh for the field's response in a reduced basis): 18 min on 16 vCPUs (AMD EPYC)."]}}